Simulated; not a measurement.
{"formula": "Ba3YPd2O9", "space_group": "P-3m1", "property": "electric field gradients and quadrupole couplings", "method": {"name": "r²SCAN", "program": "dft", "known_error": "In our tests on 74 crystals, none a known magnet or with a U, 83 quadrupole couplings lay typically 10% from the measured ones, but small ones can be far off, and in four salts with nearly degenerate d orbitals Fe's Mössbauer splittings were mostly 1.6 to 3 times too large."}, "notes": ["The gradients are for atoms at rest. Vzz is the tensor's principal value of largest size. A coupling is the size of eQVzz/h, for the isotope's tabulated quadrupole moment Q (Stone, IAEA, INDC(NDS)-0833, 2021). A site's number counts its element's sites in the structure's order.", "The gradients are those of the magnetic state, whose order, uneven filling of the orbitals or slight distortion can give a site a gradient or an asymmetry that the structure's symmetry forbids. Where it makes a site's atoms differ, the largest is given. An NQR line leaves out the hyperfine field of that order, which would split it.", "The remaining notes are on the crystal's structure and ground state.", "Without a U, r²SCAN can turn an insulating oxide or halide with moments into a metal.", "r²SCAN can give a metal moments that are too large, or that the real one lacks, and can choose the wrong order."], "caution": "Some of these results are doubtful; see the notes after them.", "structure": {"cell": {"a": 5.819, "c": 7.188}, "sites": [["Ba", "1a", 0, 0, 0], ["Ba", "2d", "1/3", "2/3", 0.3178], ["Y", "1b", 0, 0, 0.5], ["Pd", "2d", "1/3", "2/3", 0.8367], ["O", "3e", 0.5, 0, 0], ["O", "6i", 0.1758, 0.8242, 0.6797]], "relaxed_in": "r²SCAN", "starting_structure": "a calculated one from the Alexandria database"}, "values": {"sites": {"Ba1": {"Vzz_1e21_V_per_m2": 0.09, "asymmetry": 0.0, "isotope": "137Ba", "quadrupole_coupling_size_MHz": 0.489, "highest_NQR_line_MHz": 0.244}, "Ba2": {"Vzz_1e21_V_per_m2": -0.3, "asymmetry": 0.0, "isotope": "137Ba", "quadrupole_coupling_size_MHz": 1.69, "highest_NQR_line_MHz": 0.843}, "Y": {"Vzz_1e21_V_per_m2": -0.65, "asymmetry": 0.0}, "Pd": {"Vzz_1e21_V_per_m2": null}, "O1": {"Vzz_1e21_V_per_m2": 16.4, "asymmetry": 0.15, "Vzz_axis": "towards a neighbouring Pd", "isotope": "17O", "quadrupole_coupling_size_MHz": 10.2, "highest_NQR_line_MHz": 3.04}, "O2": {"Vzz_1e21_V_per_m2": 14.3, "asymmetry": 0.03, "Vzz_axis": "towards a neighbouring Pd", "isotope": "17O", "quadrupole_coupling_size_MHz": 8.86, "highest_NQR_line_MHz": 2.66}}}, "ground_state": {"method": "r²SCAN", "program": "dft", "energy_above_hull_meV_per_atom": 58, "magnetic_order": "ferromagnetic", "kind_of_order_is_decided_in_this_method": false}, "notes_on_the_results": {"notes": ["In 10²¹ V/m², Vzz comes out as −2.07 (asymmetry 0.00) at Pd. That isn't given as a value, since it's what is left of large parts that cancel, on which our codes have disagreed.", "By Löwdin's projections, O1's p orbital along the axis of Vzz holds 1.40 electrons, and the two across it 1.76 each on average; O2's p orbital along the axis of Vzz holds 1.39 electrons, and the two across it 1.75 each on average. These counts move charge from anions to cations, so they compare only between sites with like neighbours, and to about 0.03 electron. In our tests such counts followed large changes of a gradient, but not always those of about 10%.", "At Ba1, Ba2 and Y, a coarser mesh of k-points may change the gradient by up to a quarter, or by 0.04 × 10²¹ V/m² where it is small.", "The remaining notes are on the crystal's structure and ground state.", "Another structure of this formula, one built by analogy with a form of Ba₃YIr₂O₉, in space group P6_3/mmc, lies 57 meV per atom below the crystal.", "The Pd ions lie on a symmetry axis and, by a rough count from the net moment, may have their d level partly filled. Uniform strains that split it led to no clearly lower state, but no run started from a Jahn–Teller distortion that alternates from ion to ion. So r²SCAN could have missed a gap that needs such a distortion, or an order of the orbitals or charges.", "The ground state's Fermi level lies about 0.2 eV below a gap of about 0.6 eV, with 1 hole between them for every 15 atoms."]}, "run_times": {"this_property": ["r²SCAN single point with electric field gradients, 2 runs (15 atoms, spin-polarised): 28 s (525 k-points) and 53 s (972 k-points) on 16 vCPUs (Intel Xeon).", "r²SCAN single point (15 atoms, 525 k-points, spin-polarised): 24 s on 16 vCPUs (Intel Xeon).", "Together these used 28 vCPU-minutes."]}}